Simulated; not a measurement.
{"material": "amorphous SiO₂/largely crystalline HfO₂ with an oxide layer of 50% Mo and 50% Ti", "family": "dipole layers between amorphous silica and largely crystalline hafnia", "design": {"dopant": "Mo", "codopant": "Ti", "share": 50}, "added_cations_1e14_per_cm2": {"Mo": 3.63, "Ti": 3.63}, "method": "Learned potentials made this structure. NEP89 quenched the two films, and PET-MAD relaxed them, and then, with every mass set to 25 u, melted the middle of the stack at 5000 K, held it at 3200 K for 4.5 ps, cooled it to 1400 K in 9 ps and then to 100 K, and relaxed it. r²SCAN at 500 eV (PAW, Γ point, dipole correction) then relaxed it for up to 12 steps, towards 0.12 eV/Å. Atoms tagged 0 stayed where the potentials put them, and those tagged 2 moved as one body. The undoped stacks' and crystalline oxides' values were calculated beforehand in the DFT code, with the same PAW files. A threshold shift is the vacuum step of a blank, which is the same stack with a layer of HfO₂, less this stack's.", "check_against_measurements": "This method missed its check: for six elements, differences between mean shifts were 0.32 V off, where 0.25 was allowed and predicting no change gives 0.44. That supports a large change's direction, and not its size. The other quantities are unchecked. No measured shift was compared for Mo. Measured with Ti alone, in other stacks: about +0.25 V for 1 nm of its oxide (Maeng et al., Applied Physics Letters 96, 082905, 2010).", "limits": "There is no silicon channel, gate metal or fixed charge, and the layer was put at the interface by hand. The potentials have no explicit long-range electrostatics. PET-MAD's energies favour large dipoles more than r²SCAN's do, so it probably exaggerates differences between layers. The slab's free faces can set its gap. The melt's height is fixed by an assumed volume for each oxide, which the added thickness mostly repeats.", "note": "This is one small glass. Its step scatters from glass to glass by 0.6 to 1.2 V, depending on the layer, so only the mean of many is a prediction. A state's shares are as the DFT code divides it among the atoms, and another division would give other shares.", "zero_of_the_shifts": "The blank only adds HfO₂ to HfO₂, which should shift nothing, yet its vacuum step lies 0.26 ± 0.05 V from that of the stack with no layer, for an unknown cause. So the zero of these shifts is unsure by about that much, and those from the blank were mostly more negative than the measured ones.", "threshold_shift_of_all_cells_V": {"mean": -0.268, "standard_error": 0.067, "cells": 127, "mean_from_the_stack_with_no_layer": -0.002}, "r2SCAN": {"vacuum_step_hafnia_less_silica_eV": -1.638, "slab_gap_eV": 2.52, "highest_filled_state_shares": {"O": 0.94, "Si": 0.0, "Hf": 0.06, "Ti": 0.0, "Mo": 0.0}, "lowest_empty_state_shares": {"O": 0.36, "Si": 0.01, "Hf": 0.03, "Ti": 0.02, "Mo": 0.58}, "threshold_shift_V": -0.153, "largest_force_left_eV_per_angstrom": 0.054, "dopants": {"Mo": {"effective_coordination_number": 4.11, "oxygen_bond_angstrom": 1.79, "share_of_its_oxygens_on_Si": 0.22, "share_of_its_oxygens_on_Hf": 0.61}, "Ti": {"effective_coordination_number": 4.19, "oxygen_bond_angstrom": 1.861, "share_of_its_oxygens_on_Si": 0.33, "share_of_its_oxygens_on_Hf": 0.61}}, "Si_O_Si_bridges": 42, "oxygens_on_one_Si": 12, "O_O_bonds": 0}, "structure_from_the_learned_potentials": {"cell_angstrom": [10.5, 10.5, 30.0], "elements": "O O Si O Si O Si O O O O Si O Si O O Si O O O O O O Si O O O O Si O O O Si Si Si O O Si O O Si O Si O O Si Si O O Si O Si Si O Si Si O O O O O O O O O O O Si O O Si Si Hf O O Hf O Hf Hf O O O O O O Hf O Hf O O O O O Hf Hf O Hf Hf O O Hf Hf O O Hf Hf Hf O O Hf O Hf O O O O O O Hf Hf O O O Hf O Hf O O O O O O O O O O O O Hf O O O Hf Hf Ti O O O O O Mo O O O Mo O O O O O O O O Ti Ti O Ti Mo Mo O O O", "tags": "1110001100010010101011111100111101111010010011000101000010111001101101012222221122122222112122221221112112112121112222121212112111211111211211211111111111111111111111111111", "positions_angstrom": [[5.284, 2.099, 9.311], [3.116, 6.05, 9.976], [0.406, 6.27, 10.986], [10.055, 2.446, 9.143], [4.059, 4.326, 6.193], [10.076, 6.903, 7.984], [3.088, 6.755, 11.449], [5.202, 9.748, 12.241], [9.13, 8.247, 6.106], [6.52, 6.773, 7.948], [8.006, 0.011, 6.038], [4.645, 9.094, 10.856], [5.602, 4.932, 6.127], [1.937, 6.441, 5.885], [0.91, 7.446, 9.944], [5.473, 0.71, 6.775], [9.083, 8.709, 16.966], [7.048, 4.171, 8.18], [7.067, 7.012, 12.481], [9.766, 10.467, 7.891], [8.936, 0.518, 10.426], [5.606, 8.019, 10.124], [4.483, 10.183, 9.688], [3.944, 1.179, 9.497], [4.928, 4.444, 9.849], [9.55, 6.59, 11.756], [3.003, 5.303, 5.347], [2.064, 6.485, 7.51], [9.548, 10.449, 11.84], [7.808, 7.718, 16.895], [2.182, 3.593, 9.528], [4.259, 6.35, 12.484], [3.913, 1.186, 6.619], [8.299, 7.579, 11.576], [6.176, 3.481, 9.442], [4.412, 0.864, 14.294], [1.649, 6.277, 12.047], [9.46, 9.825, 6.401], [7.185, 3.352, 10.719], [7.665, 1.368, 8.232], [1.809, 9.397, 6.142], [8.061, 7.681, 9.957], [6.841, 5.403, 7.124], [6.835, 9.361, 8.151], [8.851, 9.013, 12.058], [0.622, 3.367, 10.012], [6.793, 7.977, 9.006], [0.389, 10.054, 5.617], [3.007, 0.001, 5.91], [5.645, 0.414, 13.278], [3.948, 2.685, 5.901], [3.419, 4.641, 9.264], [1.074, 7.456, 8.345], [0.328, 6.162, 5.58], [9.141, 1.09, 8.907], [9.542, 6.713, 6.458], [6.051, 1.7, 12.382], [3.537, 4.511, 7.674], [2.946, 1.33, 10.784], [6.861, 10.465, 14.217], [0.096, 4.875, 10.208], [3.166, 1.264, 8.065], [1.465, 8.93, 7.705], [0.74, 2.602, 11.433], [3.257, 8.352, 11.218], [2.218, 7.992, 5.38], [9.258, 0.683, 13.252], [6.865, 3.096, 12.306], [8.254, 5.712, 6.345], [0.692, 10.496, 11.636], [6.946, 0.243, 7.281], [1.645, 1.303, 11.762], [9.81, 8.783, 24.216], [2.806, 2.286, 22.647], [8.055, 4.69, 24.642], [8.058, 0.876, 23.127], [9.804, 2.288, 22.644], [4.557, 0.876, 23.13], [6.45, 6.245, 16.686], [8.253, 3.496, 20.631], [2.806, 7.534, 22.631], [1.058, 9.928, 24.648], [6.306, 1.97, 18.506], [8.061, 9.932, 24.648], [9.808, 5.006, 22.828], [6.308, 8.784, 24.22], [6.306, 10.26, 22.838], [1.059, 6.121, 23.11], [3.23, 3.891, 19.884], [8.091, 1.079, 20.975], [4.554, 9.931, 24.653], [9.632, 2.329, 15.372], [9.813, 7.534, 22.628], [2.808, 3.539, 24.228], [6.307, 3.542, 24.224], [8.055, 2.246, 24.6], [4.568, 5.289, 19.43], [9.806, 3.54, 24.226], [9.809, 10.26, 22.832], [9.79, 4.533, 16.322], [2.6, 7.616, 20.558], [8.094, 4.94, 19.31], [4.559, 2.244, 24.604], [4.525, 1.452, 20.972], [6.601, 7.762, 20.549], [1.058, 0.875, 23.126], [9.825, 2.215, 20.396], [1.058, 6.3, 20.993], [1.057, 7.485, 24.586], [9.766, 7.711, 20.374], [1.058, 4.684, 24.644], [1.201, 10.336, 19.059], [10.378, 1.259, 18.492], [4.905, 7.85, 17.151], [6.308, 5.007, 22.822], [8.06, 7.492, 24.582], [6.303, 2.286, 22.643], [2.809, 5.004, 22.83], [1.115, 4.895, 19.336], [8.058, 6.124, 23.108], [4.76, 5.008, 17.472], [4.559, 4.688, 24.644], [8.05, 6.291, 20.963], [2.807, 8.782, 24.218], [0.981, 3.428, 20.674], [0.193, 2.799, 17.039], [1.053, 2.241, 24.601], [4.562, 6.779, 20.898], [1.878, 1.609, 16.046], [5.928, 9.32, 19.326], [6.31, 7.537, 22.63], [2.576, 1.312, 18.992], [6.002, 4.155, 20.102], [2.144, 1.486, 13.302], [1.766, 4.156, 17.39], [7.118, 2.09, 15.818], [4.561, 7.491, 24.582], [8.192, 8.824, 20.642], [6.441, 2.212, 20.51], [2.807, 10.259, 22.835], [9.839, 6.108, 19.104], [4.651, 0.157, 17.131], [4.558, 6.123, 23.109], [3.318, 4.875, 16.079], [8.368, 0.832, 14.872], [2.652, 3.774, 14.468], [6.474, 6.471, 18.929], [10.22, 7.928, 15.978], [5.044, 5.928, 15.13], [9.863, 3.657, 18.736], [8.974, 4.249, 14.734], [8.104, 3.134, 13.342], [3.204, 9.192, 19.368], [7.556, 5.444, 14.945], [3.055, 2.039, 14.826], [0.96, 8.837, 20.465], [1.86, 9.024, 14.415], [10.125, 4.938, 13.745], [2.348, 6.648, 15.896], [2.682, 6.33, 19.028], [9.839, 8.89, 18.417], [1.89, 9.34, 17.203], [8.87, 10.125, 16.176], [6.125, 2.869, 16.993], [2.753, 2.201, 20.53], [4.34, 2.914, 16.041], [5.791, 5.961, 13.346], [1.502, 8.235, 15.855], [4.613, 9.297, 18.124], [7.237, 4.456, 17.451], [1.026, 0.928, 20.943], [5.874, 4.271, 12.829]]}, "structure_after_r2SCAN": {"cell_angstrom": [10.5, 10.5, 30.0], "elements": "O O Si O Si O Si O O O O Si O Si O O Si O O O O O O Si O O O O Si O O O Si Si Si O O Si O O Si O Si O O Si Si O O Si O Si Si O Si Si O O O O O O O O O O O Si O O Si Si Hf O O Hf O Hf Hf O O O O O O Hf O Hf O O O O O Hf Hf O Hf Hf O O Hf Hf O O Hf Hf Hf O O Hf O Hf O O O O O O Hf Hf O O O Hf O Hf O O O O O O O O O O O O Hf O O O Hf Hf Ti O O O O O Mo O O O Mo O O O O O O O O Ti Ti O Ti Mo Mo O O O", "tags": "1110001100010010101011111100111101111010010011000101000010111001101101012222221122122222112122221221112112112121112222121212112111211111211211211111111111111111111111111111", "positions_angstrom": [[5.329, 2.064, 9.262], [3.117, 6.021, 9.949], [0.427, 6.242, 10.974], [10.055, 2.446, 9.143], [4.059, 4.326, 6.193], [10.076, 6.903, 7.984], [3.089, 6.75, 11.401], [5.325, 9.679, 12.123], [9.13, 8.247, 6.106], [6.52, 6.773, 7.948], [8.006, 0.011, 6.038], [4.661, 9.054, 10.785], [5.602, 4.932, 6.127], [1.937, 6.441, 5.885], [0.917, 7.434, 9.944], [5.473, 0.71, 6.775], [9.531, 8.677, 16.625], [7.048, 4.171, 8.18], [7.106, 7.109, 12.389], [9.766, 10.467, 7.891], [8.968, 0.495, 10.413], [5.581, 7.941, 10.075], [4.495, 10.138, 9.617], [3.999, 1.151, 9.456], [4.938, 4.392, 9.855], [9.543, 6.531, 11.703], [3.003, 5.303, 5.347], [2.064, 6.485, 7.51], [9.706, 10.408, 11.745], [8.329, 7.601, 16.579], [2.202, 3.555, 9.506], [4.274, 6.292, 12.396], [3.913, 1.186, 6.619], [8.379, 7.609, 11.519], [6.197, 3.454, 9.411], [4.583, 0.721, 14.153], [1.664, 6.296, 12.039], [9.46, 9.825, 6.401], [7.269, 3.301, 10.622], [7.665, 1.368, 8.232], [1.809, 9.397, 6.142], [8.093, 7.758, 9.923], [6.841, 5.403, 7.124], [6.835, 9.361, 8.151], [9.034, 8.98, 12.024], [0.649, 3.34, 9.996], [6.793, 7.977, 9.006], [0.389, 10.054, 5.617], [3.007, 0.001, 5.91], [5.831, 0.32, 13.142], [3.948, 2.685, 5.901], [3.433, 4.604, 9.261], [1.074, 7.456, 8.345], [0.328, 6.162, 5.58], [9.141, 1.09, 8.907], [9.542, 6.713, 6.458], [6.174, 1.641, 12.281], [3.537, 4.511, 7.674], [3.072, 1.353, 10.768], [7.075, 10.355, 14.027], [0.143, 4.85, 10.196], [3.166, 1.264, 8.065], [1.465, 8.93, 7.705], [0.804, 2.551, 11.401], [3.27, 8.344, 11.181], [2.218, 7.992, 5.38], [9.511, 0.661, 13.154], [7.002, 3.028, 12.208], [8.254, 5.712, 6.345], [0.831, 10.446, 11.466], [6.946, 0.243, 7.281], [1.742, 1.27, 11.684], [10.316, 8.705, 23.832], [3.313, 2.207, 22.263], [8.562, 4.611, 24.258], [8.565, 0.797, 22.743], [10.311, 2.21, 22.26], [5.064, 0.797, 22.746], [6.929, 6.184, 16.355], [8.733, 3.406, 20.288], [3.313, 7.455, 22.246], [1.564, 9.849, 24.264], [6.745, 1.879, 18.16], [8.568, 9.854, 24.264], [10.315, 4.928, 22.444], [6.815, 8.706, 23.836], [6.813, 10.182, 22.454], [1.566, 6.043, 22.726], [3.744, 3.811, 19.547], [8.591, 0.989, 20.592], [5.061, 9.853, 24.269], [9.82, 2.276, 15.215], [10.32, 7.456, 22.244], [3.315, 3.461, 23.844], [6.814, 3.464, 23.84], [8.562, 2.168, 24.216], [5.067, 5.203, 19.078], [10.313, 3.462, 23.842], [10.316, 10.182, 22.448], [10.35, 4.521, 15.896], [3.106, 7.539, 20.173], [8.571, 4.843, 18.958], [5.066, 2.166, 24.22], [5.027, 1.357, 20.604], [7.098, 7.688, 20.169], [1.564, 0.796, 22.742], [10.313, 2.128, 20.035], [1.567, 6.232, 20.617], [1.564, 7.407, 24.202], [10.272, 7.637, 19.99], [1.565, 4.605, 24.26], [1.694, 10.266, 18.673], [10.842, 1.176, 18.167], [5.403, 7.777, 16.809], [6.814, 4.929, 22.438], [8.567, 7.413, 24.198], [6.81, 2.208, 22.259], [3.316, 4.926, 22.446], [1.594, 4.83, 18.983], [8.565, 6.046, 22.724], [5.253, 4.835, 17.128], [5.066, 4.61, 24.26], [8.544, 6.217, 20.582], [3.314, 8.704, 23.834], [1.477, 3.342, 20.284], [0.571, 2.747, 16.711], [1.56, 2.162, 24.217], [5.063, 6.698, 20.532], [2.163, 1.528, 15.892], [6.415, 9.257, 18.97], [6.816, 7.458, 22.246], [3.08, 1.236, 18.616], [6.506, 4.07, 19.736], [2.267, 1.407, 13.215], [2.205, 4.091, 17.102], [7.287, 2.073, 15.481], [5.068, 7.412, 24.198], [8.694, 8.738, 20.241], [6.938, 2.123, 20.142], [3.314, 10.18, 22.45], [10.332, 6.027, 18.736], [5.171, 0.098, 16.781], [5.065, 6.044, 22.725], [3.691, 4.811, 15.804], [8.548, 0.786, 14.707], [2.966, 3.718, 14.236], [6.945, 6.387, 18.563], [10.652, 8.121, 15.487], [5.389, 5.915, 14.902], [10.3, 3.591, 18.396], [9.315, 4.154, 14.444], [8.281, 3.017, 13.177], [3.701, 9.12, 19.0], [7.983, 5.422, 14.66], [3.315, 1.969, 14.641], [1.467, 8.754, 20.067], [2.488, 8.91, 14.026], [10.388, 4.647, 13.271], [2.687, 6.58, 15.621], [3.192, 6.245, 18.651], [10.36, 8.795, 18.036], [2.41, 9.3, 16.816], [9.093, 10.121, 16.012], [6.433, 2.876, 16.738], [3.254, 2.119, 20.153], [4.626, 2.833, 15.794], [5.88, 5.948, 13.108], [1.965, 8.217, 15.463], [5.107, 9.236, 17.764], [7.721, 4.371, 17.102], [1.538, 0.847, 20.567], [6.03, 4.218, 12.723]]}, "run_times": ["melt and quench of 2 cells with the learned potential PET-MAD, 64 runs (172 atoms): 2,129 to 6,232 s each on 4 vCPUs (AMD EPYC, Intel Xeon).", "r²SCAN relaxation, 128 runs (172 atoms): 163 to 1,168 s each on 16 vCPUs (AMD EPYC, Intel Xeon).", "HSE06 single point, 4 runs (172 atoms): 788 to 1,011 s each on 16 vCPUs (AMD EPYC)."]}